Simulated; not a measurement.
{"material": "amorphous SiO₂/largely crystalline HfO₂ with an oxide layer of 50% Al and 50% Ta", "family": "dipole layers between amorphous silica and largely crystalline hafnia", "design": {"dopant": "Ta", "codopant": "Al", "share": 50}, "added_cations_1e14_per_cm2": {"Al": 3.63, "Ta": 3.63}, "method": "Learned potentials made this structure. NEP89 quenched the two films, and PET-MAD relaxed them, and then, with every mass set to 25 u, melted the middle of the stack at 5000 K, held it at 3200 K for 4.5 ps, cooled it to 1400 K in 9 ps and then to 100 K, and relaxed it. r²SCAN at 500 eV (PAW, Γ point, dipole correction) then relaxed it for up to 12 steps, towards 0.12 eV/Å. Atoms tagged 0 stayed where the potentials put them, and those tagged 2 moved as one body. The undoped stacks' and crystalline oxides' values were calculated beforehand in the DFT code, with the same PAW files. A threshold shift is the vacuum step of a blank, which is the same stack with a layer of HfO₂, less this stack's.", "check_against_measurements": "This method missed its check: for six elements, differences between mean shifts were 0.32 V off, where 0.25 was allowed and predicting no change gives 0.44. That supports a large change's direction, and not its size. The other quantities are unchecked. Measured with Al alone, in other stacks: +40 mV for each 10¹⁴/cm² (Suarez-Segovia et al., IEEE Electron Device Letters), and +0.12 V for 0.56 nm of its oxide (Zheng et al., IEEE Transactions on Electron Devices, 2022).", "limits": "There is no silicon channel, gate metal or fixed charge, and the layer was put at the interface by hand. The potentials have no explicit long-range electrostatics. PET-MAD's energies favour large dipoles more than r²SCAN's do, so it probably exaggerates differences between layers. The slab's free faces can set its gap. The melt's height is fixed by an assumed volume for each oxide, which the added thickness mostly repeats.", "note": "This is one small glass. Its step scatters from glass to glass by 0.6 to 1.2 V, depending on the layer, so only the mean of many is a prediction. A state's shares are as the DFT code divides it among the atoms, and another division would give other shares.", "zero_of_the_shifts": "The blank only adds HfO₂ to HfO₂, which should shift nothing, yet its vacuum step lies 0.26 ± 0.05 V from that of the stack with no layer, for an unknown cause. So the zero of these shifts is unsure by about that much, and those from the blank were mostly more negative than the measured ones.", "threshold_shift_of_all_cells_V": {"mean": 0.101, "standard_error": 0.066, "cells": 125, "mean_from_the_stack_with_no_layer": 0.368}, "r2SCAN": {"vacuum_step_hafnia_less_silica_eV": -1.426, "slab_gap_eV": 4.242, "highest_filled_state_shares": {"O": 0.95, "Si": 0.0, "Hf": 0.04, "Ta": 0.0, "Al": 0.0}, "lowest_empty_state_shares": {"O": 0.39, "Si": 0.0, "Hf": 0.61, "Ta": 0.0, "Al": 0.0}, "threshold_shift_V": -0.197, "largest_force_left_eV_per_angstrom": 0.056, "dopants": {"Al": {"effective_coordination_number": 4.14, "oxygen_bond_angstrom": 1.79, "share_of_its_oxygens_on_Si": 0.21, "share_of_its_oxygens_on_Hf": 0.5}, "Ta": {"effective_coordination_number": 4.1, "oxygen_bond_angstrom": 1.866, "share_of_its_oxygens_on_Si": 0.39, "share_of_its_oxygens_on_Hf": 0.39}}, "Si_O_Si_bridges": 42, "oxygens_on_one_Si": 12, "O_O_bonds": 0}, "structure_from_the_learned_potentials": {"cell_angstrom": [10.5, 10.5, 29.0], "elements": "O Si O Si O O O Si Si Si Si O O O O O O O Si O O O O O O O O Si Si O O O Si Si Si Si O O O O O Si O Si Si O O Si O O O Si Si Si O O Si O O O O O O O O O O Si Si O O Si O O O O Hf O Hf O Hf O O O O O O O Hf O O O O Hf O Hf Hf Hf Hf Hf O O O O O O O O Hf Hf O O O O O O O O Hf Hf O O Hf O Hf O O Hf O Hf O Hf O O Hf O Hf O Hf Hf O Hf O O O O Ta O Al O O Ta O O O O Ta Ta O O O Al Al O O Al O O", "tags": "111000110111011110001100110111010010110011110001111000000001000001000001122112111111121221121221221122221211112111222112122222222112112122121122111111111111111111111111", "positions_angstrom": [[8.5, 3.937, 11.385], [7.992, 5.816, 15.546], [6.682, 2.695, 9.832], [8.991, 2.382, 6.322], [5.299, 9.043, 7.221], [9.316, 6.219, 5.236], [4.883, 9.687, 12.01], [8.68, 0.301, 11.39], [4.609, 7.704, 7.804], [2.004, 3.239, 11.137], [6.266, 4.359, 13.564], [8.134, 1.386, 12.435], [9.418, 9.768, 7.583], [6.981, 0.257, 14.576], [7.105, 5.335, 9.712], [3.194, 6.515, 11.503], [4.335, 5.244, 9.513], [3.86, 3.095, 8.109], [1.38, 1.75, 6.681], [6.755, 5.609, 5.228], [2.77, 1.89, 10.642], [4.452, 7.785, 9.397], [10.026, 8.776, 5.235], [5.055, 3.831, 5.969], [6.057, 4.242, 11.94], [8.627, 0.942, 9.907], [8.08, 2.36, 7.675], [4.457, 6.559, 10.465], [9.935, 4.459, 10.914], [0.097, 5.621, 11.855], [10.437, 7.407, 7.433], [7.811, 9.44, 11.524], [5.292, 5.45, 5.902], [2.692, 6.386, 6.253], [2.612, 0.83, 9.402], [8.342, 5.941, 8.861], [6.339, 8.146, 14.0], [9.702, 5.324, 9.547], [0.071, 2.704, 6.594], [8.96, 0.892, 5.617], [2.088, 4.26, 9.845], [7.683, 1.591, 13.952], [0.366, 3.142, 11.113], [0.666, 9.43, 10.903], [9.948, 10.167, 6.085], [8.339, 5.241, 7.421], [8.464, 3.611, 5.403], [7.489, 1.576, 8.957], [10.242, 10.492, 11.674], [1.851, 10.075, 10.066], [6.787, 2.905, 14.08], [4.161, 2.634, 6.587], [5.199, 0.071, 7.736], [8.218, 5.172, 5.802], [0.951, 0.298, 6.082], [2.693, 2.35, 5.915], [10.4, 7.28, 5.802], [2.547, 5.174, 7.346], [3.906, 0.121, 8.714], [10.294, 8.565, 9.854], [8.208, 7.57, 8.702], [5.4, 6.366, 7.269], [3.919, 6.022, 5.218], [6.625, 0.3, 8.443], [1.715, 1.569, 8.244], [7.784, 4.581, 16.619], [4.995, 1.237, 6.61], [9.597, 8.398, 8.433], [3.162, 4.442, 8.674], [3.12, 7.67, 7.147], [1.366, 6.71, 5.401], [7.039, 4.032, 10.69], [9.513, 6.459, 15.611], [1.785, 9.716, 23.777], [1.786, 6.219, 23.782], [1.878, 0.875, 16.089], [4.042, 4.389, 19.656], [1.783, 2.716, 23.778], [6.718, 1.357, 19.1], [6.631, 9.547, 16.934], [3.29, 0.889, 19.661], [2.816, 6.04, 18.97], [0.232, 2.733, 20.251], [0.26, 6.177, 20.121], [5.3, 6.118, 20.109], [4.19, 4.469, 21.768], [9.256, 9.196, 15.881], [9.439, 4.474, 21.767], [2.936, 7.967, 23.353], [5.275, 10.022, 20.035], [8.085, 10.324, 19.496], [9.443, 7.966, 21.768], [4.835, 4.723, 14.147], [2.932, 0.967, 23.35], [6.711, 0.969, 21.965], [5.426, 8.262, 15.758], [0.35, 9.717, 22.248], [5.6, 6.218, 22.252], [1.322, 7.523, 18.894], [8.653, 8.404, 19.79], [9.436, 0.973, 21.765], [1.465, 4.469, 21.963], [9.476, 9.721, 23.716], [9.474, 2.721, 23.718], [4.772, 7.437, 17.692], [9.478, 6.218, 23.724], [5.54, 2.742, 20.055], [3.899, 2.28, 14.778], [3.328, 5.934, 16.819], [9.659, 4.42, 19.634], [6.715, 4.47, 21.962], [6.861, 7.831, 19.141], [9.758, 0.883, 17.441], [9.641, 7.653, 18.287], [4.186, 0.968, 21.768], [7.037, 6.218, 23.781], [4.227, 9.719, 23.726], [1.463, 0.726, 18.843], [6.539, 6.001, 18.204], [8.182, 0.969, 23.35], [10.481, 9.541, 20.144], [4.227, 6.216, 23.721], [8.186, 7.968, 23.352], [1.47, 7.968, 21.962], [2.932, 4.466, 23.352], [7.034, 2.72, 23.779], [6.717, 7.967, 21.964], [5.596, 2.72, 22.252], [7.036, 9.717, 23.778], [9.91, 1.023, 19.597], [2.922, 2.797, 19.753], [5.598, 9.717, 22.253], [7.962, 5.336, 19.322], [7.265, 1.661, 17.208], [0.347, 2.719, 22.249], [1.231, 6.468, 16.95], [8.184, 4.469, 23.351], [1.461, 0.968, 21.961], [9.153, 3.059, 16.57], [0.349, 6.219, 22.252], [8.347, 2.447, 19.466], [4.681, 8.113, 19.581], [4.192, 7.974, 21.771], [4.224, 2.718, 23.72], [3.892, 7.076, 15.384], [4.277, 9.907, 15.445], [8.007, 0.041, 16.228], [1.336, 6.406, 14.189], [0.882, 0.114, 17.277], [4.315, 1.12, 17.916], [2.435, 4.549, 15.581], [1.551, 6.604, 12.416], [4.848, 4.753, 17.797], [8.9, 1.611, 15.046], [2.82, 8.857, 19.407], [6.97, 6.846, 16.322], [3.7, 1.001, 16.069], [6.214, 8.593, 12.208], [2.5, 3.846, 12.565], [10.18, 3.967, 15.213], [5.734, 6.926, 11.387], [0.705, 5.335, 15.541], [10.174, 7.859, 16.583], [10.332, 3.92, 17.877], [1.034, 8.887, 17.247], [3.334, 3.843, 14.182], [1.167, 8.38, 12.041], [7.434, 5.412, 14.072]]}, "structure_after_r2SCAN": {"cell_angstrom": [10.5, 10.5, 29.0], "elements": "O Si O Si O O O Si Si Si Si O O O O O O O Si O O O O O O O O Si Si O O O Si Si Si Si O O O O O Si O Si Si O O Si O O O Si Si Si O O Si O O O O O O O O O O Si Si O O Si O O O O Hf O Hf O Hf O O O O O O O Hf O O O O Hf O Hf Hf Hf Hf Hf O O O O O O O O Hf Hf O O O O O O O O Hf Hf O O Hf O Hf O O Hf O Hf O Hf O O Hf O Hf O Hf Hf O Hf O O O O Ta O Al O O Ta O O O O Ta Ta O O O Al Al O O Al O O", "tags": "111000110111011110001100110111010010110011110001111000000001000001000001122112111111121221121221221122221211112111222112122222222112112122121122111111111111111111111111", "positions_angstrom": [[8.457, 3.98, 11.404], [7.784, 5.73, 15.487], [6.693, 2.68, 9.826], [8.991, 2.382, 6.322], [5.299, 9.043, 7.221], [9.316, 6.219, 5.236], [4.818, 9.627, 11.958], [8.664, 0.27, 11.365], [4.609, 7.704, 7.804], [1.938, 3.204, 11.085], [6.115, 4.29, 13.492], [8.091, 1.384, 12.365], [9.418, 9.768, 7.583], [6.786, 0.194, 14.412], [7.087, 5.33, 9.684], [3.194, 6.488, 11.519], [4.32, 5.241, 9.52], [3.86, 3.095, 8.109], [1.38, 1.75, 6.681], [6.755, 5.609, 5.228], [2.741, 1.866, 10.636], [4.422, 7.775, 9.394], [10.026, 8.776, 5.235], [5.055, 3.831, 5.969], [5.96, 4.22, 11.865], [8.64, 0.904, 9.877], [8.08, 2.36, 7.675], [4.444, 6.557, 10.473], [9.9, 4.44, 10.893], [0.122, 5.596, 11.792], [10.437, 7.407, 7.433], [7.783, 9.423, 11.533], [5.292, 5.45, 5.902], [2.692, 6.386, 6.253], [2.599, 0.807, 9.395], [8.342, 5.941, 8.861], [6.171, 8.068, 14.002], [9.689, 5.302, 9.527], [0.071, 2.704, 6.594], [8.96, 0.892, 5.617], [2.06, 4.231, 9.81], [7.542, 1.528, 13.853], [0.304, 3.102, 11.04], [0.657, 9.407, 10.91], [9.948, 10.167, 6.085], [8.339, 5.241, 7.421], [8.464, 3.611, 5.403], [7.499, 1.567, 8.951], [10.224, 10.467, 11.676], [1.83, 10.052, 10.052], [6.656, 2.843, 13.994], [4.161, 2.634, 6.587], [5.199, 0.071, 7.736], [8.218, 5.172, 5.802], [0.951, 0.298, 6.082], [2.693, 2.35, 5.915], [10.4, 7.28, 5.802], [2.547, 5.174, 7.346], [3.906, 0.121, 8.714], [10.282, 8.549, 9.858], [8.208, 7.57, 8.702], [5.4, 6.366, 7.269], [3.919, 6.022, 5.218], [6.625, 0.3, 8.443], [1.715, 1.569, 8.244], [7.581, 4.469, 16.522], [4.995, 1.237, 6.61], [9.597, 8.398, 8.433], [3.162, 4.442, 8.674], [3.12, 7.67, 7.147], [1.366, 6.71, 5.401], [7.01, 4.036, 10.667], [9.307, 6.354, 15.537], [1.471, 9.525, 23.714], [1.472, 6.028, 23.719], [1.648, 0.726, 16.035], [3.756, 4.232, 19.585], [1.469, 2.525, 23.715], [6.454, 1.175, 18.992], [6.339, 9.488, 16.829], [3.062, 0.782, 19.598], [2.538, 5.797, 18.914], [-0.058, 2.538, 20.188], [-0.05, 6.0, 20.054], [5.027, 5.933, 20.048], [3.876, 4.278, 21.705], [8.951, 9.066, 15.782], [9.126, 4.283, 21.704], [2.622, 7.776, 23.29], [4.962, 9.833, 19.964], [7.803, 10.137, 19.389], [9.129, 7.775, 21.706], [4.678, 4.597, 14.086], [2.618, 0.776, 23.287], [6.397, 0.778, 21.902], [5.172, 8.116, 15.707], [0.036, 9.526, 22.185], [5.287, 6.027, 22.189], [1.038, 7.297, 18.799], [8.382, 8.221, 19.711], [9.122, 0.782, 21.702], [1.151, 4.278, 21.9], [9.162, 9.53, 23.653], [9.16, 2.53, 23.655], [4.518, 7.248, 17.626], [9.164, 6.027, 23.661], [5.224, 2.488, 19.987], [3.704, 2.137, 14.704], [3.117, 5.763, 16.755], [9.371, 4.223, 19.584], [6.401, 4.279, 21.899], [6.591, 7.654, 19.075], [9.522, 0.722, 17.376], [9.347, 7.468, 18.193], [3.872, 0.777, 21.705], [6.723, 6.027, 23.718], [3.913, 9.528, 23.663], [1.228, 0.536, 18.806], [6.286, 5.835, 18.132], [7.868, 0.778, 23.287], [10.187, 9.352, 20.075], [3.913, 6.025, 23.658], [7.872, 7.776, 23.289], [1.156, 7.777, 21.899], [2.618, 4.275, 23.289], [6.72, 2.529, 23.716], [6.403, 7.776, 21.901], [5.283, 2.528, 22.189], [6.722, 9.526, 23.716], [9.635, 0.834, 19.526], [2.625, 2.654, 19.701], [5.284, 9.526, 22.19], [7.674, 5.128, 19.255], [7.049, 1.56, 17.113], [0.033, 2.528, 22.186], [1.035, 6.292, 16.893], [7.87, 4.278, 23.288], [1.147, 0.777, 21.898], [8.947, 2.946, 16.477], [0.035, 6.028, 22.189], [8.059, 2.258, 19.418], [4.4, 7.922, 19.526], [3.878, 7.783, 21.708], [3.91, 2.527, 23.657], [3.689, 6.886, 15.298], [3.996, 9.732, 15.347], [7.747, -0.056, 16.117], [1.178, 6.356, 14.176], [0.656, -0.034, 17.228], [4.064, 0.966, 17.823], [2.235, 4.398, 15.494], [1.537, 6.575, 12.429], [4.612, 4.569, 17.731], [8.726, 1.488, 14.978], [2.534, 8.577, 19.298], [6.755, 6.737, 16.283], [3.467, 0.844, 15.977], [6.17, 8.584, 12.222], [2.394, 3.811, 12.52], [9.987, 3.867, 15.145], [5.746, 6.923, 11.361], [0.514, 5.235, 15.452], [9.874, 7.77, 16.507], [10.075, 3.747, 17.837], [0.738, 8.735, 17.176], [3.185, 3.717, 14.131], [1.161, 8.354, 12.042], [7.254, 5.362, 14.0]]}, "run_times": ["melt and quench of 2 cells with the learned potential PET-MAD, 64 runs (168 atoms): 2,241 to 5,120 s each on 4 vCPUs (AMD EPYC, Intel Xeon).", "r²SCAN relaxation, 128 runs (168 atoms): 85 to 1,260 s each on 16 vCPUs (AMD EPYC, Intel Xeon).", "HSE06 single point, 3 runs (168 atoms): 426 to 1,190 s each on 16 vCPUs (AMD EPYC, Intel Xeon)."]}